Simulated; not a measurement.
{"formula": "Gd2GeO5", "space_group": "P2_1/c", "property": "refractive index and optical absorption", "method": {"name": "r²SCAN by independent particles, moved to HSE06's gap, without excitons, local fields, phonons or spin–orbit coupling", "program": "dft", "known_error": "We have no test on magnets, and in our tests on 54 other crystals with direct gaps over 1.2 eV, it missed the refractive index measured below the gap by 3% on average."}, "notes": ["In a magnet one shift for all transitions is crude, and those within an ion's own shell, which colour many such crystals, are missing. r²SCAN misplaces the f levels of Gd, so the transitions from or to them are unreliable.", "The remaining notes are on the crystal's structure and ground state.", "The gap in r²SCAN is typically 20 to 30% too narrow, by our tests.", "r²SCAN can choose the wrong magnetic order, or give one to a crystal that really has none."], "caution": "The crystal's structure or ground state is in some doubt; see the notes after the results.", "values": {"refractive_index_at_long_wavelengths": 1.92, "electronic_permittivity": 3.67, "refractive_index_at_589_nm": 1.94, "refractive_index_at_589_nm_by_polarisation": {"at 28° from c": 1.93, "at 43° from a": 1.95, "along b": 1.96}, "birefringence_at_long_wavelengths": 0.028, "birefringence_at_589_nm": 0.03, "abbe_number": 46, "onset_of_direct_absorption_at_1_per_μm_eV": 5.7, "onset_above_band_gap_eV": 0.07, "onset_of_direct_absorption_at_10_per_μm_eV": 6.15, "direct_absorption_at_589_nm_per_μm": 0, "efficiency_of_an_ideal_solar_cell_0.5_μm_thick_by_direct_absorption_percent": 0.0}, "measured": ["Measured: refractive index 1.941."], "structure": {"cell": {"a": 9.333, "b": 7.087, "c": 6.841, "beta": 104.98}, "sites": [["Gd", "4e", 0.0256, 0.127, 0.2313], ["Gd", "4e", 0.3671, 0.1356, 0.0446], ["Ge", "4e", 0.3018, 0.5911, 0.0232], ["O", "4e", 0.1099, 0.635, 0.9928], ["O", "4e", 0.1105, 0.1171, 0.9332], ["O", "4e", 0.2848, 0.0816, 0.3275], ["O", "4e", 0.3908, 0.7034, 0.494], ["O", "4e", 0.39, 0.0599, 0.7194]], "relaxed_in": "r²SCAN", "starting_structure": "a calculated one from the Materials Project"}, "ground_state": {"method": "r²SCAN", "program": "dft", "energy_above_hull_meV_per_atom": 0, "magnetic_order": "antiferromagnetic", "kind_of_order_is_decided_in_this_method": false}, "notes_on_the_results": {"notes": ["Every transition is moved up by 1.11 eV, which makes the least direct gap 5.63 eV, as in HSE06. That is also its band gap.", "The transition across r²SCAN's least direct gap, at Γ, is allowed: its Kane energy 2|p|²/m is 1.7 eV, as a mean over polarisations.", "Some polarisation reaches 1 per μm at 5.63 eV, and at 5.98 eV all of them do, a spread of 0.34 eV.", "Up to 13 eV, the mean ε₂, smoothed, has a peak of 4.8 at 10.0 eV.", "The onsets share the error of HSE06's gap. In our tests on crystals other than halides to which it gave 4 to 6 eV, HSE06 missed 14 measured band gaps by 0.4 eV on average, nearly always too narrow, and 28 edges of absorption by as much, either way.", "The remaining notes are on the crystal's structure and ground state.", "The magnetic order is undecided, since the lowest states are too close to rank with confidence."]}, "run_times": {"this_property": ["HSE06 single point with band energies (32 atoms, 12 k-points, bands at 2 k-points, spin-polarised): 4.8 min on 16 vCPUs (AMD EPYC).", "r²SCAN single point with independent-particle optics, 2 runs (32 atoms, 90 k-points, spin-polarised): 2.8 min (1 k-point for the optics, 156 empty bands) and 25 min (191 empty bands) on 16 vCPUs (AMD EPYC).", "Together these used 8.7 vCPU-hours."]}}